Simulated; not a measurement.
{"formula": "Bi2CuMnS5", "space_group": "Cmc2_1", "property": "electric field gradients and quadrupole couplings", "method": {"name": "r²SCAN", "program": "dft", "known_error": "In our tests on 74 crystals, none a known magnet or with a U, 83 quadrupole couplings lay typically 10% from the measured ones, but small ones can be far off, and in four salts with nearly degenerate d orbitals Fe's Mössbauer splittings were mostly 1.6 to 3 times too large."}, "notes": ["The gradients are for atoms at rest. Vzz is the tensor's principal value of largest size. A coupling is the size of eQVzz/h, for the isotope's tabulated quadrupole moment Q (Stone, IAEA, INDC(NDS)-0833, 2021, and for Bi arXiv:2503.19488). A site's number counts its element's sites in the structure's order. The gradients are calculated with harder PAW data than usual, which can change the gradients at elements other than Bi by about a tenth.", "Spin–orbit coupling is left out, which can move the gradients at and beside Bi. In our tests it moved some heavy elements' by next to nothing, and Bi's in Bi₂Se₃ by over half.", "The gradients are those of the magnetic state, whose order, uneven filling of the orbitals or slight distortion can give a site a gradient or an asymmetry that the structure's symmetry forbids. Where it makes a site's atoms differ, the largest is given. An NQR line leaves out the hyperfine field of that order, which would split it.", "The remaining notes are on the crystal's structure and ground state.", "Without a U, r²SCAN can turn an insulating sulfide or selenide with moments into a metal, as r²SCAN did GaV₄S₈ in our tests, though most such metals had no gap in HSE06 either.", "r²SCAN can give a metal moments that are too large, or that the real one lacks, and can choose the wrong order."], "caution": "Some of these results are doubtful; see the notes after them.", "values": {"sites": {"Bi1": {"Vzz_1e21_V_per_m2": -22.4, "asymmetry": 0.94, "Vzz_axis": "at 59° to its shortest bond (to S)", "isotope": "209Bi", "quadrupole_coupling_size_MHz": 229, "highest_NQR_line_MHz": 35.3}, "Bi2": {"Vzz_1e21_V_per_m2": -26.7, "asymmetry": 0.18, "Vzz_axis": "at 17° to its shortest bond (to S)", "isotope": "209Bi", "quadrupole_coupling_size_MHz": 272, "highest_NQR_line_MHz": 45.2}, "Cu": {"Vzz_1e21_V_per_m2": 2.44, "asymmetry": 0.86, "isotope": "63Cu", "quadrupole_coupling_size_MHz": 13.0, "highest_NQR_line_MHz": 7.24}, "Mn": {"Vzz_1e21_V_per_m2": 0.67, "asymmetry": 0.77, "isotope": "55Mn", "quadrupole_coupling_size_MHz": 5.34, "highest_NQR_line_MHz": 1.47}, "S1": {"Vzz_1e21_V_per_m2": -6.09, "asymmetry": 1.0, "isotope": "33S", "quadrupole_coupling_size_MHz": 10.2, "highest_NQR_line_MHz": 5.89}, "S2": {"Vzz_1e21_V_per_m2": 6.31, "asymmetry": 0.61, "isotope": "33S", "quadrupole_coupling_size_MHz": 10.6, "highest_NQR_line_MHz": 5.61}, "S3": {"Vzz_1e21_V_per_m2": -4.18, "asymmetry": 0.3, "isotope": "33S", "quadrupole_coupling_size_MHz": 7.02, "highest_NQR_line_MHz": 3.56}, "S4": {"Vzz_1e21_V_per_m2": -4.77, "asymmetry": 0.28, "isotope": "33S", "quadrupole_coupling_size_MHz": 8.01, "highest_NQR_line_MHz": 4.05}, "S5": {"Vzz_1e21_V_per_m2": -9.75, "asymmetry": 0.08, "isotope": "33S", "quadrupole_coupling_size_MHz": 16.4, "highest_NQR_line_MHz": 8.19}}}, "structure": {"cell": {"a": 3.853, "b": 17.831, "c": 11.555}, "sites": [["Bi", "4a", 0, 0.0996, 0], ["Bi", "4a", 0, 0.1484, 0.4037], ["Cu", "4a", 0, 0.4256, 0.173], ["Mn", "4a", 0, 0.2007, 0.7315], ["S", "4a", 0, 0.0686, 0.7739], ["S", "4a", 0, 0.2921, 0.3791], ["S", "4a", 0, 0.3073, 0.0865], ["S", "4a", 0, 0.339, 0.738], ["S", "4a", 0, 0.4975, 0.0107]], "relaxed_in": "r²SCAN", "starting_structure": "a calculated one from the Alexandria database"}, "ground_state": {"method": "r²SCAN", "program": "dft", "energy_above_hull_meV_per_atom": 60, "magnetic_order": "ferromagnetic"}, "notes_on_the_results": {"notes": ["By Löwdin's projections, Bi1's p orbital along the axis of Vzz holds 0.79 electrons, and the two across it 0.71 each on average; Bi2's p orbital along the axis of Vzz holds 0.78 electrons, and the two across it 0.71 each on average. These counts move charge from anions to cations, so they compare only between sites with like neighbours, and to about 0.03 electron. In our tests an imbalance of under 0.2 electron followed the gradient poorly.", "At Cu, Mn, S1, S2, S3, S4 and S5, a coarser mesh of k-points may change the gradient by up to a quarter, or by 0.04 × 10²¹ V/m² where it is small.", "Where the asymmetry is near 1, Vzz's sign and axis say little."]}, "run_times": {"this_property": ["r²SCAN single point with electric field gradients, 2 runs (18 atoms, spin-polarised, 800 eV cutoff): 4.0 min (240 k-points) and 7.7 min (540 k-points) on 16 vCPUs (AMD EPYC).", "r²SCAN single point (18 atoms, 240 k-points, spin-polarised): 2.3 min on 16 vCPUs (AMD EPYC).", "Together these used 3.7 vCPU-hours."]}}